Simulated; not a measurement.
{"series": "CH2NH2* → CH2NH* + H*, on the clean faces of conductors", "what_changes": "the face", "about": "These values are gathered from the members' own records, and the series may have further members that aren't given here. A pair of members is compared in the methods that have both. The methods disagree on it if two put it in opposite orders, each by more than any stated margin, and it's otherwise too close to tell if one is within that margin. Signs are counted likewise. A percentage is null where the mean size is within the margin. Agreement between methods doesn't show that they're right.", "quantities": [{"quantity": "the reaction's energy, in eV", "methods_and_checks": ["Plane-wave PAW DFT. rev-vdW-DF2 made the structures and vibrations, from starts that learned potentials proposed, and r²SCAN+rVV10, optB88-vdW and RPBE are single points on those structures. optB88-vdW is close kin to rev-vdW-DF2, so their agreement shows little, and RPBE has no dispersion, so it binds large fragments too weakly. A star marks what is adsorbed. Each fragment is alone in its cell on a clean face, where a film that grows is crowded and rough. Energies are electronic, with no zero-point energy unless they say so. Against 9 binding energies of H, O and small molecules on Ru, Rh and Ir, derived from measurements, the mean absolute error was 0.33 eV (29% of the mean size) in rev-vdW-DF2, 0.49 (43%) in r²SCAN+rVV10, 0.33 (29%) in optB88-vdW and 0.29 (25%) in RPBE. In rev-vdW-DF2, all of them were too strong. RPBE's error is mostly that of NH₃ and two alkanes, which it binds too weakly or not at all. In rev-vdW-DF2, 7 differences between them of over 0.2 eV (0.61 on average) were 25% off, and 100% had the right sign. So rev-vdW-DF2 missed our pass mark (0.2 eV and 25%, with differences under 50% off and 85% right in sign). Trends between faces are barely tested. No measured case had a halogen, a precursor or a large ligand, or was on Mo or a compound."], "members": [{"member": "Al₃Sc(111)", "rev-vdW-DF2": -0.58, "r²SCAN+rVV10": -0.65, "optB88-vdW": -0.63, "RPBE": -0.36}, {"member": "Al₃Ta(110)", "rev-vdW-DF2": 0.58, "r²SCAN+rVV10": 0.67, "optB88-vdW": 0.56, "RPBE": 0.86}, {"member": "Al₃Ti(110)", "rev-vdW-DF2": 0.15, "r²SCAN+rVV10": 0.24, "optB88-vdW": 0.1, "RPBE": 0.51}, {"member": "C49-TiSi₂(021)", "note": "CH2NH* moves an atom of the slab by 1.02 Å, so it doesn't simply lie on the face as that was cut.", "rev-vdW-DF2": 0.1, "r²SCAN+rVV10": 0.04, "optB88-vdW": 0.05, "RPBE": 0.24}, {"member": "C54-TiSi₂(111)", "rev-vdW-DF2": -0.29, "r²SCAN+rVV10": -0.32, "optB88-vdW": -0.28, "RPBE": -0.04}, {"member": "C54-TiSi₂(131)", "rev-vdW-DF2": -0.12, "r²SCAN+rVV10": -0.08, "optB88-vdW": -0.1, "RPBE": 0.06}, {"member": "Co(0001)", "rev-vdW-DF2": -0.25, "r²SCAN+rVV10": -0.34, "optB88-vdW": -0.2, "RPBE": -0.12}, {"member": "CoAl(110)", "rev-vdW-DF2": -0.8, "r²SCAN+rVV10": -0.98, "optB88-vdW": -0.74, "RPBE": -0.62}, {"member": "CoSi(100)", "rev-vdW-DF2": -0.02, "r²SCAN+rVV10": -0.03, "optB88-vdW": 0.03, "RPBE": 0.11}, {"member": "CoSi₂(110)", "rev-vdW-DF2": 0.03, "r²SCAN+rVV10": -0.03, "optB88-vdW": -0.02, "RPBE": -0.03}, {"member": "CoSi₂(111)", "rev-vdW-DF2": -0.36, "r²SCAN+rVV10": -0.38, "optB88-vdW": -0.36, "RPBE": -0.28}, {"member": "CsCl-type RuSi(110)", "rev-vdW-DF2": 0.29, "r²SCAN+rVV10": 0.27, "optB88-vdW": 0.3, "RPBE": 0.46}, {"member": "Cu(111)", "rev-vdW-DF2": 0.11, "r²SCAN+rVV10": 0.1, "optB88-vdW": 0.1, "RPBE": 0.01}, {"member": "D0₂₃-ZrAl₃(110)", "rev-vdW-DF2": 0.26, "r²SCAN+rVV10": 0.34, "optB88-vdW": 0.22, "RPBE": 0.49}, {"member": "HfN(100)", "rev-vdW-DF2": -0.05, "r²SCAN+rVV10": -0.33, "optB88-vdW": -0.21, "RPBE": -0.21}, {"member": "HfSi(210)", "rev-vdW-DF2": -0.19, "r²SCAN+rVV10": -0.19, "optB88-vdW": -0.21, "RPBE": -0.04}, {"member": "Ir(111)", "rev-vdW-DF2": 0.15, "r²SCAN+rVV10": 0.11, "optB88-vdW": 0.19, "RPBE": 0.27}, {"member": "IrAl(110)", "rev-vdW-DF2": -0.23, "r²SCAN+rVV10": -0.3, "optB88-vdW": -0.17, "RPBE": -0.05}, {"member": "IrSi(011)", "rev-vdW-DF2": 0.12, "r²SCAN+rVV10": 0.07, "optB88-vdW": 0.13, "RPBE": 0.17}, {"member": "MnP-type RhSi(011)", "rev-vdW-DF2": 0.2, "r²SCAN+rVV10": 0.19, "optB88-vdW": 0.14, "RPBE": 0.21}, {"member": "Mo(110)", "rev-vdW-DF2": -0.86, "r²SCAN+rVV10": -0.96, "optB88-vdW": -0.83, "RPBE": -0.73}, {"member": "Mo(111)", "rev-vdW-DF2": -0.59, "r²SCAN+rVV10": -0.63, "optB88-vdW": -0.59, "RPBE": -0.53}, {"member": "Mo(321)", "rev-vdW-DF2": -0.77, "r²SCAN+rVV10": -0.87, "optB88-vdW": -0.73, "RPBE": -0.56}, {"member": "Mo₃Si(110)", "rev-vdW-DF2": 0.37, "r²SCAN+rVV10": 0.44, "optB88-vdW": 0.42, "RPBE": 0.54}, {"member": "Mo₅Si₃(110)", "rev-vdW-DF2": -0.69, "r²SCAN+rVV10": -0.76, "optB88-vdW": -0.68, "RPBE": -0.54}, {"member": "NbSi₂(10-12)", "rev-vdW-DF2": -0.08, "r²SCAN+rVV10": -0.1, "optB88-vdW": -0.05, "RPBE": 0.02}, {"member": "Ni(111)", "rev-vdW-DF2": 0.0, "r²SCAN+rVV10": -0.2, "optB88-vdW": 0.11, "RPBE": 0.21}, {"member": "NiAl(100)", "rev-vdW-DF2": -0.46, "r²SCAN+rVV10": -0.46, "optB88-vdW": -0.55, "RPBE": -0.34}, {"member": "NiAl(110)", "rev-vdW-DF2": 0.03, "r²SCAN+rVV10": -0.04, "optB88-vdW": -0.01, "RPBE": 0.22}, {"member": "NiSi(010)", "rev-vdW-DF2": -0.18, "r²SCAN+rVV10": -0.31, "optB88-vdW": -0.22, "RPBE": -0.14}, {"member": "NiSi(111)", "rev-vdW-DF2": -0.59, "r²SCAN+rVV10": -0.72, "optB88-vdW": -0.6, "RPBE": -0.49}, {"member": "NiSi₂(111)", "rev-vdW-DF2": 0.14, "r²SCAN+rVV10": 0.12, "optB88-vdW": 0.08, "RPBE": 0.28}, {"member": "Ni₂Al₃(10-11)", "rev-vdW-DF2": -0.34, "r²SCAN+rVV10": -0.3, "optB88-vdW": -0.43, "RPBE": -0.28}, {"member": "Pt(111)", "rev-vdW-DF2": 0.39, "r²SCAN+rVV10": 0.26, "optB88-vdW": 0.48, "RPBE": 0.56}, {"member": "PtSi(011)", "rev-vdW-DF2": -0.43, "r²SCAN+rVV10": -0.56, "optB88-vdW": -0.48, "RPBE": -0.46}, {"member": "Rh(111)", "rev-vdW-DF2": 0.05, "r²SCAN+rVV10": -0.01, "optB88-vdW": 0.13, "RPBE": 0.2}, {"member": "RhAl(110)", "rev-vdW-DF2": -0.09, "r²SCAN+rVV10": -0.13, "optB88-vdW": -0.04, "RPBE": 0.12}, {"member": "Ru(0001)", "rev-vdW-DF2": -0.23, "r²SCAN+rVV10": -0.23, "optB88-vdW": -0.22, "RPBE": -0.17}, {"member": "Ru(10-11)", "rev-vdW-DF2": -0.59, "r²SCAN+rVV10": -0.66, "optB88-vdW": -0.53, "RPBE": -0.44}, {"member": "Ru(10-15)", "rev-vdW-DF2": -0.28, "r²SCAN+rVV10": -0.35, "optB88-vdW": -0.26, "RPBE": -0.25}, {"member": "RuAl(100)", "rev-vdW-DF2": 0.32, "r²SCAN+rVV10": 0.58, "optB88-vdW": 0.21, "RPBE": 0.35}, {"member": "RuAl(110)", "rev-vdW-DF2": -0.46, "r²SCAN+rVV10": -0.62, "optB88-vdW": -0.36, "RPBE": -0.25}, {"member": "ScSi(010)", "rev-vdW-DF2": -0.06, "r²SCAN+rVV10": -0.01, "optB88-vdW": -0.1, "RPBE": 0.02}, {"member": "TaSi₂(10-12)", "note": "CH2NH* moves an atom of the slab by 1.27 Å, so it doesn't simply lie on the face as that was cut.", "rev-vdW-DF2": -0.06, "r²SCAN+rVV10": -0.07, "optB88-vdW": -0.09, "RPBE": 0.1}, {"member": "TiN(100)", "rev-vdW-DF2": 0.75, "r²SCAN+rVV10": 0.83, "optB88-vdW": 0.69, "RPBE": 0.64}, {"member": "TiSi(210)", "rev-vdW-DF2": -0.03, "r²SCAN+rVV10": 0.06, "optB88-vdW": 0.02, "RPBE": 0.21}, {"member": "Ti₅Si₃(0001)", "note": "CH2NH2* has no spin in r²SCAN+rVV10, which would make the slab a stronger magnet. Its energy includes rev-vdW-DF2's change with spin less the clean slab's, of -0.02 eV. CH2NH2* had the program's warning on its electronic state: unconfirmed state. CH2NH* has no spin in r²SCAN+rVV10, which would make the slab a stronger magnet. Its energy includes rev-vdW-DF2's change with spin less the clean slab's, of -0.02 eV. CH2NH* had the program's warning on its electronic state: unconfirmed state. H* has no spin in r²SCAN+rVV10, which would make the slab a stronger magnet. Its energy includes rev-vdW-DF2's change with spin less the clean slab's, of -0.03 eV. H* had the program's warning on its electronic state: changed order, unconfirmed state.", "rev-vdW-DF2": -0.93, "r²SCAN+rVV10": -0.95, "optB88-vdW": -0.92, "RPBE": -0.71}, {"member": "W(110)", "rev-vdW-DF2": -0.9, "r²SCAN+rVV10": -1.08, "optB88-vdW": -0.85, "RPBE": -0.8}, {"member": "ZrSi₂(021)", "rev-vdW-DF2": 0.05, "r²SCAN+rVV10": 0.02, "optB88-vdW": 0.05, "RPBE": 0.17}, {"member": "hexagonal MoSi₂(10-11)", "note": "CH2NH2* moves an atom of the slab by 0.87 Å, so it doesn't simply lie on the face as that was cut.", "rev-vdW-DF2": -0.44, "r²SCAN+rVV10": -0.46, "optB88-vdW": -0.45, "RPBE": -0.32}, {"member": "tetragonal MoSi₂(110)", "rev-vdW-DF2": -0.4, "r²SCAN+rVV10": -0.51, "optB88-vdW": -0.32, "RPBE": -0.1}, {"member": "tetragonal MoSi₂(112)", "rev-vdW-DF2": -0.22, "r²SCAN+rVV10": -0.32, "optB88-vdW": -0.29, "RPBE": -0.16}, {"member": "tetragonal WSi₂(112)", "rev-vdW-DF2": -0.3, "r²SCAN+rVV10": -0.4, "optB88-vdW": -0.36, "RPBE": -0.23}, {"member": "β-Mo₂N(001)", "note": "CH2NH2* had the program's warning on its electronic state: density in vacuum.", "rev-vdW-DF2": -0.54, "r²SCAN+rVV10": -0.49, "optB88-vdW": -0.42, "RPBE": -0.2}, {"member": "γ-TiAl(110)", "rev-vdW-DF2": -0.41, "r²SCAN+rVV10": -0.42, "optB88-vdW": -0.36, "RPBE": 0.11}, {"member": "δ-Ni₂Si(100)", "rev-vdW-DF2": 0.15, "r²SCAN+rVV10": 0.12, "optB88-vdW": 0.2, "RPBE": 0.23}, {"member": "ε-TaN(10-11)", "rev-vdW-DF2": -1.28, "r²SCAN+rVV10": -1.38, "optB88-vdW": -1.29, "RPBE": -1.11}, {"member": "η₂-CuAl(001)", "rev-vdW-DF2": 0.21, "r²SCAN+rVV10": 0.4, "optB88-vdW": 0.07, "RPBE": 0.3}, {"member": "θ-CuAl₂(001)", "rev-vdW-DF2": -0.52, "r²SCAN+rVV10": -0.62, "optB88-vdW": -0.61, "RPBE": -0.39}, {"member": "θ-CuAl₂(101)", "rev-vdW-DF2": -0.06, "r²SCAN+rVV10": -0.14, "optB88-vdW": -0.09, "RPBE": 0.03}], "agreement": {"margin": 0.05, "all methods but RPBE": {"on_each_member's_sign": {"agree": 48, "disagree": 1, "too_close_to_tell": 11}, "on_each_pair's_order": {"agree": 1499, "disagree": 51, "too_close_to_tell": 220}}, "all methods": {"on_each_member's_sign": {"agree": 40, "disagree": 5, "too_close_to_tell": 15}, "on_each_pair's_order": {"agree": 1419, "disagree": 108, "too_close_to_tell": 243}}, "r²SCAN+rVV10 against rev-vdW-DF2": {"on_each_member's_sign": {"agree": 50, "disagree": 0, "too_close_to_tell": 10}, "on_each_pair's_order": {"agree": 1560, "disagree": 19, "too_close_to_tell": 191}, "mean_difference": -0.0383, "mean_absolute_difference_as_percent_of_the_mean_size": 22.7, "mean_absolute_difference_in_changes_between_members_as_percent_of_their_mean_size": 21.9}, "optB88-vdW against rev-vdW-DF2": {"on_each_member's_sign": {"agree": 49, "disagree": 0, "too_close_to_tell": 11}, "on_each_pair's_order": {"agree": 1556, "disagree": 12, "too_close_to_tell": 202}, "mean_difference": -0.00233, "mean_absolute_difference_as_percent_of_the_mean_size": 14.6, "mean_absolute_difference_in_changes_between_members_as_percent_of_their_mean_size": 15.4}, "RPBE against rev-vdW-DF2": {"on_each_member's_sign": {"agree": 41, "disagree": 4, "too_close_to_tell": 15}, "on_each_pair's_order": {"agree": 1495, "disagree": 56, "too_close_to_tell": 219}, "mean_difference": 0.133, "mean_absolute_difference_as_percent_of_the_mean_size": 44.2, "mean_absolute_difference_in_changes_between_members_as_percent_of_their_mean_size": 26.9}}}, {"quantity": "the barrier, as the rise from the reactants to the highest of them, the top and the products, in eV", "methods_and_checks": ["Plane-wave PAW DFT. rev-vdW-DF2 made the structures and vibrations, from starts that learned potentials proposed, and r²SCAN+rVV10, optB88-vdW and RPBE are single points on those structures. optB88-vdW is close kin to rev-vdW-DF2, so their agreement shows little, and RPBE has no dispersion, so it binds large fragments too weakly. A star marks what is adsorbed. Each fragment is alone in its cell on a clean face, where a film that grows is crowded and rough. Energies are electronic, with no zero-point energy unless they say so. Against 15 barriers of small molecules on Ru, Rh, Ir and NiAl, derived from measurements (three are those of functionals that match molecular beams, one of them RPBE), the mean absolute error was 0.41 eV (46% of the mean size) in rev-vdW-DF2, 0.50 (55%) in r²SCAN+rVV10, 0.35 (39%) in optB88-vdW and 0.16 (18%) in RPBE. On average rev-vdW-DF2 put the 7 from the gas 0.56 eV (77%) too low, the 5 splittings on the surface 0.29 eV (31%) too low and the 3 recombinations 0.28 eV (22%) too high. In rev-vdW-DF2, 29 differences between them of over 0.2 eV (0.87 on average) were 58% off, and 86% had the right sign. So rev-vdW-DF2 missed our pass mark (0.2 eV and 25%, with differences under 50% off and 85% right in sign). RPBE met it. Trends between faces are barely tested. No measured case had a halogen, a precursor or a large ligand, or was on Mo or a silicide."], "members": [{"member": "Al₃Sc(111)", "rev-vdW-DF2": 1.05, "r²SCAN+rVV10": 1.08, "optB88-vdW": 1.07, "RPBE": 1.25}, {"member": "Al₃Ta(110)", "rev-vdW-DF2": 1.12, "r²SCAN+rVV10": 1.23, "optB88-vdW": 1.15, "RPBE": 1.22}, {"member": "Al₃Ti(110)", "rev-vdW-DF2": 1.01, "r²SCAN+rVV10": 1.1, "optB88-vdW": 1.04, "RPBE": 1.3}, {"member": "C49-TiSi₂(021)", "note": "CH2NH* moves an atom of the slab by 1.02 Å, so it doesn't simply lie on the face as that was cut. The top moves an atom of the slab by 0.95 Å, so it doesn't simply lie on the face as that was cut.", "rev-vdW-DF2": 1.19, "r²SCAN+rVV10": 1.22, "optB88-vdW": 1.2, "RPBE": 1.32}, {"member": "C54-TiSi₂(111)", "rev-vdW-DF2": 0.96, "r²SCAN+rVV10": 1.03, "optB88-vdW": 0.97, "RPBE": 1.09}, {"member": "C54-TiSi₂(131)", "rev-vdW-DF2": 0.93, "r²SCAN+rVV10": 1.01, "optB88-vdW": 0.96, "RPBE": 1.02}, {"member": "Co(0001)", "rev-vdW-DF2": 1.04, "r²SCAN+rVV10": 1.01, "optB88-vdW": 1.1, "RPBE": 1.07}, {"member": "CoAl(110)", "rev-vdW-DF2": 0.8, "r²SCAN+rVV10": 0.8, "optB88-vdW": 0.8, "RPBE": 0.9}, {"member": "CoSi(100)", "rev-vdW-DF2": 1.32, "r²SCAN+rVV10": 1.44, "optB88-vdW": 1.42, "RPBE": 1.48}, {"member": "CoSi₂(110)", "rev-vdW-DF2": 0.82, "r²SCAN+rVV10": 0.87, "optB88-vdW": 0.85, "RPBE": 0.86}, {"member": "CoSi₂(111)", "rev-vdW-DF2": 1.03, "r²SCAN+rVV10": 1.11, "optB88-vdW": 1.06, "RPBE": 1.11}, {"member": "CsCl-type RuSi(110)", "rev-vdW-DF2": 1.31, "r²SCAN+rVV10": 1.42, "optB88-vdW": 1.26, "RPBE": 1.33}, {"member": "Cu(111)", "rev-vdW-DF2": 1.15, "r²SCAN+rVV10": 1.37, "optB88-vdW": 1.16, "RPBE": 0.91}, {"member": "D0₂₃-ZrAl₃(110)", "rev-vdW-DF2": 1.39, "r²SCAN+rVV10": 1.52, "optB88-vdW": 1.42, "RPBE": 1.62}, {"member": "HfN(100)", "rev-vdW-DF2": 1.18, "r²SCAN+rVV10": 1.16, "optB88-vdW": 1.23, "RPBE": 1.26}, {"member": "HfSi(210)", "rev-vdW-DF2": 1.04, "r²SCAN+rVV10": 1.12, "optB88-vdW": 1.06, "RPBE": 0.99}, {"member": "Ir(111)", "rev-vdW-DF2": 1.26, "r²SCAN+rVV10": 1.35, "optB88-vdW": 1.29, "RPBE": 1.33}, {"member": "IrAl(110)", "rev-vdW-DF2": 0.97, "r²SCAN+rVV10": 1.02, "optB88-vdW": 1.0, "RPBE": 1.07}, {"member": "IrSi(011)", "rev-vdW-DF2": 0.94, "r²SCAN+rVV10": 1.01, "optB88-vdW": 1.0, "RPBE": 1.03}, {"member": "MnP-type RhSi(011)", "rev-vdW-DF2": 0.94, "r²SCAN+rVV10": 1.03, "optB88-vdW": 0.94, "RPBE": 0.93}, {"member": "Mo(110)", "rev-vdW-DF2": 0.88, "r²SCAN+rVV10": 0.91, "optB88-vdW": 0.94, "RPBE": 0.97}, {"member": "Mo(111)", "rev-vdW-DF2": 0.87, "r²SCAN+rVV10": 0.94, "optB88-vdW": 0.94, "RPBE": 0.95}, {"member": "Mo(321)", "rev-vdW-DF2": 0.95, "r²SCAN+rVV10": 1.01, "optB88-vdW": 1.06, "RPBE": 1.26}, {"member": "Mo₃Si(110)", "rev-vdW-DF2": 1.27, "r²SCAN+rVV10": 1.39, "optB88-vdW": 1.34, "RPBE": 1.39}, {"member": "Mo₅Si₃(110)", "rev-vdW-DF2": 1.0, "r²SCAN+rVV10": 1.03, "optB88-vdW": 1.06, "RPBE": 1.17}, {"member": "NbSi₂(10-12)", "rev-vdW-DF2": 1.23, "r²SCAN+rVV10": 1.35, "optB88-vdW": 1.26, "RPBE": 1.35}, {"member": "Ni(111)", "rev-vdW-DF2": 1.14, "r²SCAN+rVV10": 1.14, "optB88-vdW": 1.26, "RPBE": 1.26}, {"member": "NiAl(100)", "rev-vdW-DF2": 0.93, "r²SCAN+rVV10": 1.05, "optB88-vdW": 0.91, "RPBE": 1.03}, {"member": "NiAl(110)", "rev-vdW-DF2": 1.03, "r²SCAN+rVV10": 1.06, "optB88-vdW": 1.06, "RPBE": 1.16}, {"member": "NiSi(010)", "rev-vdW-DF2": 0.9, "r²SCAN+rVV10": 0.96, "optB88-vdW": 0.92, "RPBE": 0.99}, {"member": "NiSi(111)", "rev-vdW-DF2": 0.68, "r²SCAN+rVV10": 0.7, "optB88-vdW": 0.69, "RPBE": 0.79}, {"member": "NiSi₂(111)", "rev-vdW-DF2": 0.99, "r²SCAN+rVV10": 1.1, "optB88-vdW": 1.0, "RPBE": 1.2}, {"member": "Ni₂Al₃(10-11)", "rev-vdW-DF2": 1.04, "r²SCAN+rVV10": 1.2, "optB88-vdW": 1.01, "RPBE": 1.13}, {"member": "Pt(111)", "rev-vdW-DF2": 1.27, "r²SCAN+rVV10": 1.33, "optB88-vdW": 1.3, "RPBE": 1.32}, {"member": "PtSi(011)", "rev-vdW-DF2": 0.93, "r²SCAN+rVV10": 0.99, "optB88-vdW": 0.96, "RPBE": 1.02}, {"member": "Rh(111)", "rev-vdW-DF2": 1.27, "r²SCAN+rVV10": 1.28, "optB88-vdW": 1.33, "RPBE": 1.41}, {"member": "RhAl(110)", "rev-vdW-DF2": 0.97, "r²SCAN+rVV10": 1.02, "optB88-vdW": 1.01, "RPBE": 1.07}, {"member": "Ru(0001)", "rev-vdW-DF2": 1.08, "r²SCAN+rVV10": 1.15, "optB88-vdW": 1.09, "RPBE": 1.14}, {"member": "Ru(10-11)", "rev-vdW-DF2": 0.8, "r²SCAN+rVV10": 0.81, "optB88-vdW": 0.86, "RPBE": 0.95}, {"member": "Ru(10-15)", "rev-vdW-DF2": 1.06, "r²SCAN+rVV10": 1.12, "optB88-vdW": 1.12, "RPBE": 1.16}, {"member": "RuAl(100)", "rev-vdW-DF2": 1.03, "r²SCAN+rVV10": 1.1, "optB88-vdW": 1.07, "RPBE": 1.13}, {"member": "RuAl(110)", "rev-vdW-DF2": 0.99, "r²SCAN+rVV10": 1.0, "optB88-vdW": 1.04, "RPBE": 0.94}, {"member": "ScSi(010)", "rev-vdW-DF2": 1.01, "r²SCAN+rVV10": 1.14, "optB88-vdW": 1.06, "RPBE": 1.16}, {"member": "TaSi₂(10-12)", "note": "CH2NH* moves an atom of the slab by 1.27 Å, so it doesn't simply lie on the face as that was cut.", "rev-vdW-DF2": 1.23, "r²SCAN+rVV10": 1.37, "optB88-vdW": 1.26, "RPBE": 1.33}, {"member": "TiN(100)", "rev-vdW-DF2": 1.25, "r²SCAN+rVV10": 1.25, "optB88-vdW": 1.3, "RPBE": 1.34}, {"member": "TiSi(210)", "rev-vdW-DF2": 1.1, "r²SCAN+rVV10": 1.22, "optB88-vdW": 1.12, "RPBE": 1.05}, {"member": "Ti₅Si₃(0001)", "note": "CH2NH2* has no spin in r²SCAN+rVV10, which would make the slab a stronger magnet. Its energy includes rev-vdW-DF2's change with spin less the clean slab's, of -0.02 eV. CH2NH2* had the program's warning on its electronic state: unconfirmed state. CH2NH* has no spin in r²SCAN+rVV10, which would make the slab a stronger magnet. Its energy includes rev-vdW-DF2's change with spin less the clean slab's, of -0.02 eV. CH2NH* had the program's warning on its electronic state: unconfirmed state. H* has no spin in r²SCAN+rVV10, which would make the slab a stronger magnet. Its energy includes rev-vdW-DF2's change with spin less the clean slab's, of -0.03 eV. H* had the program's warning on its electronic state: changed order, unconfirmed state. The top has no spin in r²SCAN+rVV10, which would make the slab a stronger magnet. Its energy includes rev-vdW-DF2's change with spin less the clean slab's, of -0.03 eV. The top had the program's warning on its electronic state: unconfirmed state.", "rev-vdW-DF2": 1.26, "r²SCAN+rVV10": 1.33, "optB88-vdW": 1.29, "RPBE": 1.31}, {"member": "W(110)", "rev-vdW-DF2": 0.94, "r²SCAN+rVV10": 0.95, "optB88-vdW": 1.03, "RPBE": 1.03}, {"member": "ZrSi₂(021)", "rev-vdW-DF2": 1.3, "r²SCAN+rVV10": 1.42, "optB88-vdW": 1.32, "RPBE": 1.37}, {"member": "hexagonal MoSi₂(10-11)", "note": "CH2NH2* moves an atom of the slab by 0.87 Å, so it doesn't simply lie on the face as that was cut.", "rev-vdW-DF2": 0.9, "r²SCAN+rVV10": 1.01, "optB88-vdW": 0.94, "RPBE": 0.99}, {"member": "tetragonal MoSi₂(110)", "rev-vdW-DF2": 1.06, "r²SCAN+rVV10": 1.01, "optB88-vdW": 1.2, "RPBE": 1.35}, {"member": "tetragonal MoSi₂(112)", "note": "The top moves distant atoms of the slab by up to 0.45 Å, so its energy may include a change of the face itself.", "rev-vdW-DF2": 1.04, "r²SCAN+rVV10": 1.05, "optB88-vdW": 1.1, "RPBE": 1.28}, {"member": "tetragonal WSi₂(112)", "rev-vdW-DF2": 1.03, "r²SCAN+rVV10": 1.09, "optB88-vdW": 1.03, "RPBE": 1.11}, {"member": "β-Mo₂N(001)", "note": "CH2NH2* had the program's warning on its electronic state: density in vacuum.", "rev-vdW-DF2": 1.04, "r²SCAN+rVV10": 1.12, "optB88-vdW": 1.1, "RPBE": 1.2}, {"member": "γ-TiAl(110)", "rev-vdW-DF2": 1.03, "r²SCAN+rVV10": 1.14, "optB88-vdW": 1.04, "RPBE": 1.26}, {"member": "δ-Ni₂Si(100)", "rev-vdW-DF2": 1.1, "r²SCAN+rVV10": 1.15, "optB88-vdW": 1.17, "RPBE": 1.04}, {"member": "ε-TaN(10-11)", "rev-vdW-DF2": 0.9, "r²SCAN+rVV10": 0.92, "optB88-vdW": 0.95, "RPBE": 1.0}, {"member": "η₂-CuAl(001)", "rev-vdW-DF2": 1.16, "r²SCAN+rVV10": 1.35, "optB88-vdW": 1.11, "RPBE": 1.27}, {"member": "θ-CuAl₂(001)", "rev-vdW-DF2": 0.94, "r²SCAN+rVV10": 0.95, "optB88-vdW": 0.88, "RPBE": 1.05}, {"member": "θ-CuAl₂(101)", "rev-vdW-DF2": 1.14, "r²SCAN+rVV10": 1.18, "optB88-vdW": 1.15, "RPBE": 1.24}], "agreement": {"margin": 0.05, "all methods but RPBE": {"on_each_member's_sign": {"agree": 60, "disagree": 0}, "on_each_pair's_order": {"agree": 1161, "disagree": 54, "too_close_to_tell": 555}}, "all methods": {"on_each_member's_sign": {"agree": 60, "disagree": 0}, "on_each_pair's_order": {"agree": 1001, "disagree": 182, "too_close_to_tell": 587}}, "r²SCAN+rVV10 against rev-vdW-DF2": {"on_each_member's_sign": {"agree": 60, "disagree": 0}, "on_each_pair's_order": {"agree": 1262, "disagree": 8, "too_close_to_tell": 500}, "mean_difference": 0.0667, "mean_absolute_difference_as_percent_of_the_mean_size": 6.6, "mean_absolute_difference_in_changes_between_members_as_percent_of_their_mean_size": 35.2}, "optB88-vdW against rev-vdW-DF2": {"on_each_member's_sign": {"agree": 60, "disagree": 0}, "on_each_pair's_order": {"agree": 1291, "disagree": 4, "too_close_to_tell": 475}, "mean_difference": 0.0345, "mean_absolute_difference_as_percent_of_the_mean_size": 3.9, "mean_absolute_difference_in_changes_between_members_as_percent_of_their_mean_size": 23.8}, "RPBE against rev-vdW-DF2": {"on_each_member's_sign": {"agree": 60, "disagree": 0}, "on_each_pair's_order": {"agree": 1163, "disagree": 87, "too_close_to_tell": 520}, "mean_difference": 0.101, "mean_absolute_difference_as_percent_of_the_mean_size": 11.1, "mean_absolute_difference_in_changes_between_members_as_percent_of_their_mean_size": 53.2}}}]}